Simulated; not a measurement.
{"formula": "Sr2Pt2Cu", "space_group": "Immm", "property": "optical response and colour of a metal", "method": {"name": "r²SCAN", "program": "dft", "known_error": "In our tests on 21 metals, its reflectance near 633 nm missed the measured one by 4 percentage points in the median, but by 19 to 28 in copper, TiN and AuAl₂, and in an earlier test by 38 in VN."}, "notes": ["The spectrum is that of independent particles, without local fields or spin–orbit coupling. The free electrons' damping isn't calculated, but taken as 0.1 eV. The transitions between bands are smeared by 0.1 eV, and their lifetimes, which would smooth peaks and dips, are left out.", "A reflectance is a flat surface's at normal incidence, and the colour is that of its mirror reflection in daylight. They and ε are means over polarisations. The film is free-standing and has that mean ε, and the sunlight is AM1.5G. The sphere is far smaller than the wavelength, and a value for a range is a mean over photon energy. The dip is the lowest clear local minimum from 390 to 750 nm, and its place is only rough.", "r²SCAN puts the filled d bands of Cu too high, so any transitions from them begin too low, in a true metal by some tenths of an eV.", "The lowest plasmon is taken as the first energy at which ε₁ rises through zero with an ε₂ under 2, or under 5 if that zero is sharp. The strongest peak of energy loss can lie far higher."], "structure": {"cell": {"a": 4.407, "b": 5.618, "c": 9.175}, "sites": [["Sr", "4i", 0, 0, 0.3064], ["Pt", "4g", 0, 0.2487, 0], ["Cu", "2b", 0, 0.5, 0.5]], "relaxed_in": "r²SCAN", "starting_structure": "a calculated one from the Alexandria database"}, "values": {"unscreened_plasma_energy_of_free_electrons_eV": 4.17, "least_unscreened_plasma_energy_over_polarisations_eV": 3.25, "polarisation_of_plasmon_and_onset": "along b", "lowest_plasmon_eV": 7.18, "interband_onset_eV": null, "reflectance_percent": {"450 nm": 40, "550 nm": 43, "633 nm": 43, "650 nm": 44}, "permittivity_at_633_nm": {"ε1": -0.67, "ε2": 10}, "dip_in_reflectance": {"wavelength_nm": 430, "reflectance_percent": 39}, "interband_ε2": {"0.5 eV": 20, "0.75 eV": 20, "1 eV": 26, "1.25 eV": 16, "1.5 eV": 16, "2 eV": 9.7, "3 eV": 8.5, "5 eV": 6.2}, "plasmonic_quality_−ε1/ε2_at_633_nm": 0.07, "colour_CIELAB": {"L*": 71, "a*": -1, "b*": 3, "C*": 3}, "sunlight_absorbed_by_an_opaque_piece_percent": 50, "daylight_through_a_10_nm_film_percent": 41, "width_of_hyperbolic_range_eV": 0.0, "absorption_of_a_small_sphere_in_water_um2_per_um3": {"400 to 700 nm": 19, "700 to 1350 nm": 8.4}, "mean_interband_ε2_from_800_to_2500_nm": 20}, "ground_state": {"method": "r²SCAN", "program": "dft", "energy_above_hull_meV_per_atom": 0, "magnetic_order": "none"}, "notes_on_the_results": {"notes": ["The free electrons' plasma energy is 4.17 eV (4.1 along a, 5.0 along b and 3.2 along c). The plasmon is given for light polarised along b, where the crystal conducts best. That polarisation's ε₁ first rises through zero at 1.98 eV, but with an ε₂ of 13 that is too damped to count as a plasmon. The lowest zero that is sharp, or has little loss, is the plasmon at 7.18 eV. By axis, the lowest plasmons are: none under 8 eV (a zero at 0.73 eV is too damped) along a, 7.18 eV (a zero at 1.98 eV is too damped) along b and none under 8 eV (a zero at 1.09 eV is too damped) along c.", "Up to 8 eV, the mean ε₂ of the transitions between bands has a local peak of 27 at 0.9 eV. For light polarised along b, the ε₂ of the transitions between bands is already over 1 at 0.3 eV, the lowest energy that is looked at, so no onset is given. A clear window, in which it stays under 1 just above the plasmon, is looked for only where the plasmon lies under 5 eV.", "At 633 nm, by axis, ε is −6.6 + 13i along a, −0.19 + 13i along b and 4.8 + 5.0i along c. Depending on the polarisation, it reflects 59% along a, 46% along b and 24% along c, a contrast of 35 points.", "The absorption of a small sphere of it in water has no strong, clear peak between 0.5 and 5 eV, but rises to 89 μm² per μm³ by 5 eV. The sphere's plasmon needs ε₁ near −3.5 and a small ε₂.", "From 1.10 eV to 4.93 eV, ε₁ is negative for one polarisation and positive for another, and that is the widest of several such stretches. But to count as hyperbolic it has to be larger in size than ε₂ in both, and no such range is 0.05 eV wide. Within that stretch it comes nearest at 4.40 eV, where ε is −1.2 + 5.6i along a, −3.7 + 4.5i along b and 6.9 + 8.5i along c."]}, "run_times": {"this_property": ["r²SCAN single point with independent-particle optics (5 atoms, 576 k-points, 288-point k-mesh for the optics, 92 bands, k·p interpolation between the k-points): 91 s on 4 vCPUs (AMD EPYC)."]}}